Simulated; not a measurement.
{"material": "amorphous HfO₂", "defect": "Sr in place of Hf", "method": "These results are calculated by density functional theory, in the hybrid HSE06 unless a key names another functional. The film is modelled by 6 periodic cells, with no surface, which were chosen from 12 for a low energy and a wide gap. First the learned potential PET-MAD-S 1.6 quenched them from the melt at about 70 K/ps, with springs to keep hot anions from pairing. r²SCAN then aged each by keeping whichever of over 100 local disturbances lowered it, and r²SCAN+rVV10 relaxed it to zero stress. Plain r²SCAN then relaxed its atoms once more. Each site is a random Hf atom of a cell. The film only relaxes about the defect, and isn't melted or annealed with it, so an impurity that was there during growth may be bonded otherwise. Our plane-wave PAW DFT code relaxed each charge at fixed volume and spin, first in r²SCAN (500 eV) from distorted starts and from the neighbouring charges' structures, and then in HSE06 (450 eV) from the best of those, at Γ. Spin–orbit coupling and zero-point motion are left out. Charged cells have Kumagai and Oba's correction, and vertical levels that of Gake et al., both in our own code, with the film's dielectric constants from perturbation theory in r²SCAN, at Γ in one to three of its cells.", "known_error": "In our tests, mostly on vacancies, H and main-group guests in oxides and nitrides, a site's thermodynamic level in HSE06 moved by 0.05 eV in VASP at the same structures (root mean square), by 0.2 in a cell four times as large, and by 0.2 with 60% more starts, which moved a mean of six sites by 0.1. Most hardly moved, and a few by 1 eV or more. Those starts moved HSE06's vertical levels by 0.4 eV, and formation energies in both HSE06 and r²SCAN by 0.2, apart from two sites in Si₃N₄. Where we compared them, HSE06's gaps of such cells lay from about 1.5 eV under measured ones (SiO₂ and AlN) to about 1 over (Nb₂O₅), so whether a level near an edge is in a real film's gap isn't settled.", "check_against_measurements": "In HSE06, eleven vertical levels in amorphous oxides were 0.9 eV from measured absorption, photoemission and detrapping energies (root mean square), which misses our bar of 0.6, though an absorption also has the attraction that these leave out. The error in a change was 1.2 eV, against 2.1 for predicting none. HSE06's thermodynamic levels in two silicate glasses failed against redox potentials in melts: under 80% of pairs were in order, and changes were worse than predicting none. A melt compensates each charge and these cells don't, and the errors follow the defect's charge, by about 1 eV for each unit.", "definitions": "A level is the Fermi level at which two relaxed charges are equal in energy, whatever barrier lies between them. A vertical level keeps the atoms of its first charge, and has no attraction between electron and hole. Each method's edges are its own highest filled and lowest empty levels of the same cell with nothing added. They can be tail states, and they and the film's own traps can lie on the miscoordinated atoms that a fast quench leaves. U is the level at which a charge gains an electron less that at which it loses one. It is given only at sites where every carrier is on or beside the defect, and the spin on the Sr changes in both steps with no bond between anions made or broken, so its mean needn't be the difference of the mean levels. A carrier counts as spread if under about half of it lies in a sphere of 15 atoms' volume. So small a cell can't hold a shallow, hydrogen-like state. A state with no unpaired electron is spin-restricted. Each method has its own state of each charge, which is the lowest that it found, except that one with a spread carrier has to be 0.7 eV lower to count, and one with a carrier trapped elsewhere 0.5 eV. Charges that weren't tried can be lower, as the film itself can trap further carriers. A bond is any contact within 0.45 Å of the covalent radii's sum that no third atom bridges at over 80°. Formation energies have the Fermi level at the method's own valence edge, and exchange atoms with fcc Sr and hcp Hf. They leave out what the glass itself gained, where undoing the defect shows a gain. If the Sr held all the change, its formal valence would be the charge plus 4. An atom's spin or share is that in its Voronoi cell.", "charges_tried": ["0", "−1", "−2"], "site": "3 of 6", "place_angstrom": [0.88, 11.02, 4.26], "bonds_of_the_Hf_that_was_there_in_r2scan": "O at 2.01, O at 2.03, O at 2.09, O at 2.19, O at 2.24, O at 2.26, O at 2.68 Å", "the_host_cells_atoms_by_number_of_bonds_in_r2scan": {"Hf": {"5": 1, "6": 13, "7": 21, "8": 1}, "O": {"2": 1, "3": 49, "4": 21, "5": 1}}, "structure_before_relaxing_made_from_the_r2scan_host": {"lattice_angstrom": [[10.938, -0.028, -0.03], [-0.025, 11.198, -0.152], [-0.032, -0.155, 10.97]], "positions_angstrom": {"Hf1": [6.68, 6.66, 3.52], "Hf2": [5.98, 1.16, 1.39], "Hf3": [10.53, 9.28, 6.73], "Hf4": [8.79, 0.35, 9.76], "Hf5": [5.12, 8.15, 1.07], "Hf6": [5.06, 5.29, 9.14], "Hf7": [2.03, 9.23, 1.51], "Hf8": [10.78, 1.2, 7.3], "Hf9": [2.1, 4.07, 8.31], "Hf10": [7.64, 8.37, 9.2], "Hf11": [6.44, 10.15, 6.79], "Hf12": [2.28, 2.23, 1.56], "Hf13": [10.41, 8.07, 0.11], "Hf14": [1.04, 5.84, 5.53], "Hf15": [5.57, 2.1, 8.78], "Hf16": [10.15, 6.3, 8.27], "Hf17": [4.31, 5.18, 5.21], "Hf18": [4.87, 4.41, 1.29], "Hf19": [6.79, 6.37, 6.71], "Hf20": [10.22, 4.42, 2.96], "Hf21": [9.7, 7.99, 3.35], "Hf22": [2.2, 5.89, 10.92], "Hf23": [1.15, -0.02, 10.28], "Hf24": [4.48, 10.11, 9.85], "Hf25": [7.17, 3.62, 3.73], "Hf26": [3.73, 8.35, 4.34], "Hf27": [1.99, 2.65, 5.27], "Hf28": [8.8, 1.16, 4.87], "Hf29": [8.14, 5.59, 0.51], "Hf30": [3.17, 10.43, 6.83], "Hf31": [6.45, 10.24, 3.34], "Hf32": [9.12, 10.87, 1.59], "Hf33": [5.0, 1.33, 5.14], "Hf34": [8.44, 3.49, 8.12], "Hf35": [10.64, 3.07, 10.77], "O36": [4.13, 3.11, 4.81], "O37": [10.12, 0.3, 3.44], "O38": [2.72, 10.81, 8.86], "O39": [5.93, 8.7, 10.24], "O40": [3.45, 8.84, 10.97], "O41": [2.77, 8.72, 6.07], "O42": [6.44, 3.84, 8.11], "O43": [6.55, 6.6, 8.76], "O44": [6.88, 2.2, 5.1], "O45": [9.47, 10.98, 6.2], "O46": [2.85, 4.48, 1.15], "O47": [9.28, 4.02, 1.08], "O48": [10.67, 6.25, 3.95], "O49": [9.57, 6.83, 1.56], "O50": [7.49, 10.39, 8.51], "O51": [5.23, 0.78, 10.31], "O52": [7.72, 0.53, 11.42], "O53": [2.3, 9.81, 3.5], "O54": [0.19, 7.32, 6.65], "O55": [2.79, 6.46, 4.64], "O56": [10.61, 10.83, 8.56], "O57": [3.47, 7.97, 2.3], "O58": [5.57, 10.28, 1.34], "O59": [8.95, 9.64, -0.3], "O60": [5.37, 0.91, 7.2], "O61": [8.14, 7.46, 4.57], "O62": [7.1, 8.33, 7.02], "O63": [10.7, 9.17, 4.68], "O64": [1.09, 4.36, 10.06], "O65": [9.1, 3.02, 3.86], "O66": [0.47, 6.8, 9.77], "O67": [8.19, 9.33, 2.62], "O68": [4.89, 10.07, 5.2], "O69": [5.29, 7.09, 5.11], "O70": [1.27, 7.32, 1.15], "O71": [0.41, 4.92, 7.39], "O72": [1.51, 1.97, 10.61], "O73": [8.54, 5.43, 7.22], "O74": [4.37, 6.29, 0.14], "O75": [7.69, 0.67, 2.88], "O76": [10.01, 2.09, 9.04], "O77": [4.01, 3.38, 8.98], "O78": [9.32, 4.5, 9.63], "O79": [0.77, 4.07, 4.46], "O80": [5.13, 5.16, 3.13], "O81": [9.46, 8.28, 8.15], "O82": [4.26, 2.41, 1.27], "O83": [7.54, 1.86, 9.11], "O84": [6.68, 6.8, 1.4], "O85": [0.9, 9.48, -0.3], "O86": [7.26, 10.9, 5.1], "O87": [6.61, 5.03, 5.09], "O88": [9.15, 2.34, 6.62], "O89": [2.61, 4.49, 6.27], "O90": [5.66, 8.41, 3.12], "O91": [1.95, 1.58, 3.46], "O92": [3.05, 0.81, 5.67], "O93": [2.23, 11.33, 0.97], "O94": [5.2, 0.71, 3.31], "O95": [0.23, 1.56, 5.35], "O96": [3.02, 5.78, 8.99], "O97": [1.09, 10.68, 6.47], "O98": [4.92, 5.58, 7.08], "O99": [10.31, 0.84, 0.31], "O100": [0.56, 3.38, 1.78], "O101": [10.72, 9.29, 1.93], "O102": [6.3, 4.62, -0.23], "O103": [8.11, 5.24, 2.87], "O104": [4.79, 9.66, 7.92], "O105": [6.48, 3.09, 1.97], "O106": [8.74, 6.89, 10.13], "O107": [1.59, 2.31, 7.4], "Sr108": [0.88, 11.02, 4.26]}}, "gap_in_hse06_ev": 5.76, "gap_in_r2scan_ev": 4.62, "levels": [{"charges": "0/−1", "above_valence_edge_in_hse06_ev": 2.44, "below_conduction_edge_in_hse06_ev": 3.32, "above_valence_edge_in_r2scan_ev": 1.46, "notes_on_hse06": ["Here the spin changes on the atoms beside the Sr, and hardly on the Sr itself."]}, {"charges": "−1/−2", "above_valence_edge_in_hse06_ev": 1.04, "below_conduction_edge_in_hse06_ev": 4.72, "above_valence_edge_in_r2scan_ev": 0.36, "notes_on_hse06": ["Here the spin changes on the atoms beside the Sr, and hardly on the Sr itself."]}, {"charges": "0/−2", "above_valence_edge_in_hse06_ev": 1.74, "below_conduction_edge_in_hse06_ev": 4.02, "above_valence_edge_in_r2scan_ev": 0.91}], "vertical_levels": [{"from_charge": "−1", "to_charge": "−2", "above_valence_edge_in_hse06_ev": 2.89, "below_conduction_edge_in_hse06_ev": 2.87}], "states_in_hse06": [{"charge": "0", "unpaired_electrons": 0, "carriers": "on or beside the defect", "lowest_of_the_charges_tried_at_fermi_levels": "below 1.74 eV", "formation_energy_in_r2scan_ev": 5.4, "bonds_of_the_added_Sr": "O at 2.33, O at 2.38, O at 2.47, O at 2.52, O at 2.58, O at 2.60, O at 2.71, O at 2.78, O at 2.97 Å", "new_bonds_between_anions": ["O53–O57 at 1.48 Å"], "other_minima": [{"uncorrected_energy_over_this_in_hse06_ev": 0.6, "unpaired_electrons": 0}, {"uncorrected_energy_over_this_in_hse06_ev": 1.32, "unpaired_electrons": 2, "carriers": "some trapped elsewhere in the film"}], "unpaired_electrons_tried_in_either_method": [0, 2], "starts": {"HSE06": 4, "r²SCAN": 24}, "largest_force_ev_per_angstrom": 0.019, "relaxed_positions_of_atoms_that_moved_over_0.15_angstrom": {"Hf5": [5.3, 8.12, 0.88], "Hf7": [1.94, 9.31, 1.37], "Hf23": [1.01, 0.05, 10.33], "Hf26": [3.78, 8.34, 4.64], "Hf30": [3.08, 10.62, 7.01], "Hf31": [6.31, 10.16, 3.36], "O37": [9.91, 0.36, 3.36], "O38": [2.72, 10.86, 9.06], "O40": [3.49, 8.81, 11.15], "O41": [2.83, 8.87, 6.23], "O49": [9.7, 6.66, 1.56], "O53": [3.07, 9.81, 3.19], "O54": [0.32, 7.31, 6.77], "O57": [2.14, 8.67, 3.37], "O61": [8.01, 7.38, 4.63], "O63": [10.49, 8.99, 4.78], "O67": [8.03, 9.2, 2.62], "O68": [5.03, 9.98, 5.18], "O70": [1.45, 7.34, 1.15], "O75": [7.49, 0.55, 2.83], "O90": [5.3, 8.28, 2.95], "O91": [2.16, 1.91, 3.43], "O93": [2.01, 11.38, 1.08], "O94": [5.08, 0.62, 3.3], "O97": [1.08, 10.67, 6.74], "O104": [4.78, 9.83, 7.98], "Sr108": [1.03, 10.91, 4.04]}}, {"charge": "−1", "unpaired_electrons": 1, "carriers": "on or beside the defect", "formation_energy_in_r2scan_ev": 6.86, "correction_included_in_hse06_ev": 0.21, "bonds_of_the_added_Sr": "O at 2.25, O at 2.37, O at 2.38, O at 2.50, O at 2.55, O at 2.80, O at 2.80, O at 2.90 Å", "atoms_with_most_spin": [{"atom": "O37", "spin": 0.53, "from_the_added_atom_angstrom": 2.4, "bonds": "Hf at 2.04, Hf at 2.07, Sr at 2.38 Å"}, {"atom": "O75", "spin": 0.39, "from_the_added_atom_angstrom": 4.4, "bonds": "Hf at 2.15, Hf at 2.17, Hf at 2.38, Hf at 2.47 Å"}], "other_minima": [{"uncorrected_energy_over_this_in_hse06_ev": -0.35, "unpaired_electrons": 1, "carriers": "some trapped elsewhere in the film"}], "unpaired_electrons_tried_in_either_method": [1], "starts": {"HSE06": 4, "r²SCAN": 11}, "largest_force_ev_per_angstrom": 0.035, "relaxed_positions_of_atoms_that_moved_over_0.15_angstrom": {"Hf28": [8.78, 1.24, 5.03], "Hf32": [9.04, 10.77, 1.5], "O37": [9.72, 0.5, 3.35], "O53": [2.62, 9.66, 3.33], "O57": [3.53, 7.7, 2.15], "O63": [10.5, 9.05, 4.76], "O91": [2.18, 1.93, 3.44], "O93": [2.12, 11.36, 1.07], "O97": [1.07, 10.65, 6.7], "Sr108": [0.91, 10.99, 3.93]}}, {"charge": "−2", "unpaired_electrons": 0, "lowest_of_the_charges_tried_at_fermi_levels": "above 1.74 eV", "formation_energy_in_r2scan_ev": 7.22, "correction_included_in_hse06_ev": 0.56, "bonds_of_the_added_Sr": "O at 2.26, O at 2.31, O at 2.37, O at 2.51, O at 2.58, O at 2.72, O at 2.82, O at 2.89 Å", "unpaired_electrons_tried_in_either_method": [0], "starts": {"HSE06": 2, "r²SCAN": 9}, "largest_force_ev_per_angstrom": 0.009, "relaxed_positions_of_atoms_that_moved_over_0.15_angstrom": {"O37": [9.89, 0.45, 3.37], "O53": [2.68, 9.66, 3.3], "O57": [3.51, 7.67, 2.15], "O58": [5.45, 10.26, 1.25], "O63": [10.54, 9.0, 4.79], "O75": [7.49, 0.61, 2.78], "O91": [2.19, 1.94, 3.46], "O97": [1.1, 10.65, 6.73], "Sr108": [0.98, 10.96, 4.03]}}]}